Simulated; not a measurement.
{"formula": "Pd2Ge", "space_group": "P-62m", "property": "a structure, formation energy and energy above competing phases from up to four learned potentials", "method": {"name": "a look by learned potentials, starting from the crystal as relaxed in r²SCAN", "program": "UPET 0.3.1; MACE 0.3.16; ASE 3.30", "run_in": "the learned potential PET-MAD", "as_run": ["Learned potentials relaxed the crystal again, with its symmetry kept, so the structure and all values here come from their relaxations and not from DFT's. They give no moments and no gap. This is PET-MAD's structure."], "in_general": "Up to four learned potentials, and not DFT, relax the crystal, its elements and its likeliest competing phases: PET-MAD 1.6 and PET-OMATPES, which learned r²SCAN, and PET-OMat and MACE-MPA-0, which learned PBE. The first that suits it gives the values. None has dispersion or tells magnetic orders apart. For nine in ten dense, nonmagnetic crystals, volume was within 1% of r²SCAN's, and energy above competing phases within 25 meV per atom. ASE relaxes each structure, and our own scripts compare their energies. A gas is taken as a solid, with a fixed correction to r²SCAN's gas in the potentials that learned that functional."}, "notes": ["potential | learned from | space group | volume (Å³ per atom) | formation energy (eV per atom) | height above the lowest mixture (meV per atom) | height above the formula's lowest other listed structure (meV per atom)", "Fixed settings of the potentials' relaxations of a crystal and its competing phases, unless a run says otherwise: BFGS moves the atoms and the cell together, in steps of up to 0.15 Å, until the forces are under 0.003 eV/Å or ten energies in a row lie within 0.04 meV per atom. It stops after 300 steps, or fewer in a cell of over 20 atoms, and has then settled only if its energy moved by under 2 meV per atom in the last fifth of those steps."], "structure": {"cell": {"a": 6.671, "c": 3.514}, "sites": [["Pd", "3f", 0.3931, 0, 0], ["Pd", "3g", 0.733, 0, 0.5], ["Ge", "1a", 0, 0, 0], ["Ge", "2d", "1/3", "2/3", 0.5]], "relaxed_in": "r²SCAN", "starting_structure": "a calculated one from the Materials Project"}, "values": {"volume_in_a_learned_potential_at_its_own_relaxed_structure_in_Å³_per_atom": 15.04, "formation_energy_in_a_learned_potential_at_its_own_relaxed_structures_in_eV_per_atom": -0.521, "energy_above_competing_phases_in_a_learned_potential_at_its_own_relaxed_structures_in_meV_per_atom": -47}, "notes_on_the_results": {"notes": ["Learned potentials relaxed the crystal again, with its symmetry kept, so the structure and all values here come from their relaxations and not from DFT's. They give no moments and no gap. This is PET-MAD's structure.", "Relaxed Pd₂Ge: space group P-62m, 9 atoms in the primitive cell, 15.04 Å³ per atom, 10.51 g/cm³", "{\"group\": \"P-62m\", \"cell\": {\"a\": 6.661, \"c\": 3.523}, \"sites\": [[\"Pd\", \"3f\", 0.3945, 0, 0], [\"Pd\", \"3g\", 0.7347, 0, 0.5], [\"Ge\", \"1a\", 0, 0, 0], [\"Ge\", \"2d\", \"1/3\", \"2/3\", 0.5]]}", "Neighbours: Pd1 has 5 Ge (1 at 2.63 and 4 at 2.70 Å) and 6 Pd (2 at 2.87 and 4 at 2.91 Å). Pd2 has 4 Ge (2 at 2.48 and 2 at 2.50 Å) and 8 Pd (2 at 2.87, 4 at 2.91 and 2 at 3.06 Å). Ge1 has 9 Pd (6 at 2.50 and 3 at 2.63 Å) [tricapped trigonal prism]. Ge2 has 9 Pd (3 at 2.48 and 6 at 2.70 Å). The shortest Ge–Ge distance is 3.52 Å.", "PET-MAD | r²SCAN | P-62m | 15.04 | −0.521 | −47 | −5", "PET-OMATPES | r²SCAN | P-62m | 15.08 | −0.520 | −60 | −9", "PET-OMat | PBE | P-62m | 15.40 | −0.532 | −61 | −10", "MACE-MPA-0 | PBE | P-62m | 15.48 | −0.543 | −67 | −12", "Each potential's energies are on its own scale. It relaxed the elements too, and the listed phases that were likeliest to compete: 9 compounds of other formulas and one other structure of this formula. In PET-MAD the energy above these competing phases is −47 meV per atom, which is the height above the mixture. The crystal lies within 5 meV per atom of the lowest other listed structure in that potential, which counts as a tie.", "In each potential, the lowest mixture is 54% Pd₂₁Ge₈ (from the Materials Project, space group I4_1/a) and 46% Pd₃Ge₂ (structure by analogy, space group Pnma), by atoms. In each potential, the formula's lowest other listed structure is Pd₂Ge (structure by analogy, space group Pnma).", "Relaxing the crystal took 11 steps in PET-MAD, 6 steps in PET-OMATPES (from PET-MAD's result), 13 steps in PET-OMat and 9 steps in MACE-MPA-0."]}, "run_times": {"this_calculation": ["The learned potentials MACE-MPA-0, PET-MAD, PET-OMat and PET-OMATPES, relaxation in each, 15 runs: from 24 s (1 atom) to 73 s (58 atoms) on 4 vCPUs, summing to 11 min."]}}